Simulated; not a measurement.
{"formula": "LaAuO2", "space_group": "Immm", "property": "Mössbauer parameters", "of": {"nucleus": "197Au"}, "method": {"name": "r²SCAN", "program": "dft", "known_error": "Those of linear gold(I) were 11 to 38% too small, and those of square-planar gold(III) up to 1.9 mm/s off, most of all where the measured one is near zero."}, "notes": ["Spin–orbit coupling is left out, which can move the gradients at and beside Au. In our tests it moved some heavy elements' by next to nothing, and Bi's in Bi₂Se₃ by over half.", "The remaining notes are on the crystal's structure and ground state.", "In our tests on compounds of Rh, Ir, Pd, Pt or Au with oxygen or a halogen, the gap in r²SCAN was typically 30 to 50% narrower than HSE06's, which may itself be too wide.", "With spin–orbit coupling a gap in r²SCAN is usually too narrow, so it needn't be nearer the real one than the gap without."], "caution": "The crystal's structure or ground state is in some doubt; see the notes after the results.", "structure": {"cell": {"a": 3.843, "b": 6.301, "c": 12.372}, "sites": [["La", "4i", 0, 0, 0.3016], ["Au", "4g", 0, 0.247, 0], ["O", "8l", 0, 0.2596, 0.1627]], "relaxed_in": "r²SCAN", "starting_structure": "a calculated one from the Alexandria database"}, "values": {"sites": {"Au": {"isomer_shift_mm_per_s": null, "quadrupole_splitting_mm_per_s": -4.67, "Vzz_1e21_V_per_m2": -42.0, "asymmetry": 0.55, "Vzz_axis": "along c (towards a neighbouring O)"}}}, "ground_state": {"method": "r²SCAN", "program": "dft", "energy_above_hull_meV_per_atom": 76, "magnetic_order": "none"}, "notes_on_the_results": {"notes": ["The parameters are for atoms at rest. Velocities are for the γ ray of 77.3 keV. The splitting has the sign of eQVzz, for the ground level's tabulated quadrupole moment Q of +547 mb (Stone, IAEA, INDC(NDS)-0833, 2021).", "At Au the isomer shift comes out as +2.26 mm/s.", "By Löwdin's projections in the DFT code, Au's d orbitals hold 9.50 electrons, and dxy + dx²−y² − (dxz + dyz)/2 − dz² is +0.39, with z along the axis of Vzz. These counts move charge from anions to cations, so they compare only between sites with like neighbours, and to about 0.03 electron. A positive imbalance makes Vzz more positive, but uneven p orbitals, which aren't counted, often outweigh it.", "The isomer shift is against a source in Pt, from the density at the nucleus by a straight line that is fitted to the measured shifts of 12 sites. It misses those by nearly a fifth of their range, so the shift isn't given as a value.", "The remaining notes are on the crystal's structure and ground state.", "Another structure of this formula, one from the Materials Project in space group P6_3/mmc, lies 14 meV per atom below the crystal."]}, "run_times": {"this_property": ["r²SCAN single point with electric field gradients (8 atoms, 240 k-points): 19 s on 4 vCPUs (Intel Xeon).", "r²SCAN single point (8 atoms, 240 k-points): 12 s on 4 vCPUs (AMD EPYC).", "Together these used 2.1 vCPU-minutes."]}}